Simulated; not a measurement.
{"formula": "BaVO3", "space_group": "P1", "property": "electric field gradients and quadrupole couplings", "method": {"name": "r²SCAN+U (U = 1 eV on V)", "program": "dft", "known_error": "In our tests on 74 crystals, none a known magnet or with a U, 83 quadrupole couplings lay typically 10% from the measured ones, but small ones can be far off, and in four salts with nearly degenerate d orbitals Fe's Mössbauer splittings were mostly 1.6 to 3 times too large."}, "notes": ["The gradients are for atoms at rest. Vzz is the tensor's principal value of largest size. A coupling is the size of eQVzz/h, for the isotope's tabulated quadrupole moment Q (Stone, IAEA, INDC(NDS)-0833, 2021). A site's number counts its element's sites in the structure's order.", "The gradients are those of the magnetic state, whose order, uneven filling of the orbitals or slight distortion can give a site a gradient or an asymmetry that the structure's symmetry forbids. Where it makes a site's atoms differ, the largest is given. An NQR line leaves out the hyperfine field of that order, which would split it.", "The remaining notes are on the crystal's structure and ground state.", "In our tests on oxides, the gap in r²SCAN with a U missed measured ones by 0.5 eV on average, and was about as often too wide as too narrow.", "r²SCAN+U can choose the wrong magnetic order, or give one to a crystal that really has none.", "With a U, an order of the d orbitals can distort a crystal far more than it really does."], "caution": "Some of these results are doubtful; see the notes after them.", "structure": {"cell": {"a": 5.679, "b": 5.693, "c": 11.625, "alpha": 89.04, "beta": 89.88, "gamma": 60.17}, "sites": [["Ba", "1a", 0, 0, 0], ["Ba", "1a", 0.017, 0.9944, 0.3893], ["Ba", "1a", 0.3354, 0.3261, 0.1918], ["Ba", "1a", 0.3536, 0.3282, 0.8029], ["Ba", "1a", 0.6879, 0.6608, 0.5968], ["V", "1a", 0.0161, 0.9988, 0.6859], ["V", "1a", 0.354, 0.3287, 0.5017], ["V", "1a", 0.6445, 0.6654, 0.0973], ["V", "1a", 0.6898, 0.6624, 0.3203], ["V", "1a", 0.6953, 0.6581, 0.8735], ["O", "1a", 0.0209, 0.4937, 0.4024], ["O", "1a", 0.1836, 0.1468, 0.6054], ["O", "1a", 0.1884, 0.6604, 0.5972], ["O", "1a", 0.3649, 0.8163, 0.1938], ["O", "1a", 0.3695, 0.8191, 0.8017], ["O", "1a", 0.5198, 0.9956, 0.4009], ["O", "1a", 0.5222, 0.5083, 0.0001], ["O", "1a", 0.5236, 0.503, 0.393], ["O", "1a", 0.5312, 0.9618, 0.9992], ["O", "1a", 0.6899, 0.1587, 0.5962], ["O", "1a", 0.8185, 0.8084, 0.202], ["O", "1a", 0.829, 0.3641, 0.1948], ["O", "1a", 0.8533, 0.3276, 0.7932], ["O", "1a", 0.8628, 0.8279, 0.7911], ["O", "1a", 0.9656, 0.5178, 0.9904]], "relaxed_in": "r²SCAN+U (U = 1 eV on V)", "starting_structure": "a calculated one from the Materials Project"}, "values": {"sites": {"Ba1": {"Vzz_1e21_V_per_m2": 2.75, "asymmetry": 0.93, "isotope": "137Ba", "quadrupole_coupling_size_MHz": 15.7, "highest_NQR_line_MHz": 8.9}, "Ba2": {"Vzz_1e21_V_per_m2": 3.4, "asymmetry": 0.28, "isotope": "137Ba", "quadrupole_coupling_size_MHz": 19.4, "highest_NQR_line_MHz": 9.82}, "Ba3": {"Vzz_1e21_V_per_m2": 3.29, "asymmetry": 0.95, "isotope": "137Ba", "quadrupole_coupling_size_MHz": 18.8, "highest_NQR_line_MHz": 10.7}, "Ba4": {"Vzz_1e21_V_per_m2": 3.33, "asymmetry": 0.17, "isotope": "137Ba", "quadrupole_coupling_size_MHz": 19.0, "highest_NQR_line_MHz": 9.53}, "Ba5": {"Vzz_1e21_V_per_m2": 2.33, "asymmetry": 0.8, "isotope": "137Ba", "quadrupole_coupling_size_MHz": 13.3, "highest_NQR_line_MHz": 7.34}, "V1": {"Vzz_1e21_V_per_m2": 2.74, "asymmetry": 0.74, "Vzz_axis": "towards a neighbouring O", "isotope": "51V", "quadrupole_coupling_size_MHz": 3.44, "highest_NQR_line_MHz": 0.694}, "V2": {"Vzz_1e21_V_per_m2": -4.42, "asymmetry": 0.2, "Vzz_axis": "towards a neighbouring O", "isotope": "51V", "quadrupole_coupling_size_MHz": 5.56, "highest_NQR_line_MHz": 1.19}, "V3": {"Vzz_1e21_V_per_m2": -3.36, "asymmetry": 0.84, "Vzz_axis": "at 69° to its shortest bond (to O)", "isotope": "51V", "quadrupole_coupling_size_MHz": 4.22, "highest_NQR_line_MHz": 0.837}, "V4": {"Vzz_1e21_V_per_m2": -1.5, "asymmetry": 0.57, "Vzz_axis": "at 89° to its shortest bond (to O)", "isotope": "51V", "quadrupole_coupling_size_MHz": 1.89, "highest_NQR_line_MHz": 0.391}, "V5": {"Vzz_1e21_V_per_m2": -1.36, "asymmetry": 0.54, "Vzz_axis": "at 87° to its shortest bond (to O)", "isotope": "51V", "quadrupole_coupling_size_MHz": 1.71, "highest_NQR_line_MHz": 0.355}, "O1": {"Vzz_1e21_V_per_m2": 4.12, "asymmetry": 0.39, "isotope": "17O", "quadrupole_coupling_size_MHz": 2.55, "highest_NQR_line_MHz": 0.744}, "O2": {"Vzz_1e21_V_per_m2": 2.75, "asymmetry": 0.2, "isotope": "17O", "quadrupole_coupling_size_MHz": 1.7, "highest_NQR_line_MHz": 0.506}, "O3": {"Vzz_1e21_V_per_m2": 5.34, "asymmetry": 0.04, "isotope": "17O", "quadrupole_coupling_size_MHz": 3.3, "highest_NQR_line_MHz": 0.991}, "O4": {"Vzz_1e21_V_per_m2": 1.67, "asymmetry": 0.87, "isotope": "17O", "quadrupole_coupling_size_MHz": 1.03, "highest_NQR_line_MHz": 0.279}, "O5": {"Vzz_1e21_V_per_m2": 2.9, "asymmetry": 0.33, "isotope": "17O", "quadrupole_coupling_size_MHz": 1.79, "highest_NQR_line_MHz": 0.526}, "O6": {"Vzz_1e21_V_per_m2": 4.52, "asymmetry": 0.3, "isotope": "17O", "quadrupole_coupling_size_MHz": 2.8, "highest_NQR_line_MHz": 0.825}, "O7": {"Vzz_1e21_V_per_m2": 1.81, "asymmetry": 0.94, "isotope": "17O", "quadrupole_coupling_size_MHz": 1.12, "highest_NQR_line_MHz": 0.3}, "O8": {"Vzz_1e21_V_per_m2": 2.72, "asymmetry": 0.27, "isotope": "17O", "quadrupole_coupling_size_MHz": 1.68, "highest_NQR_line_MHz": 0.498}, "O9": {"Vzz_1e21_V_per_m2": -2.79, "asymmetry": 0.36, "isotope": "17O", "quadrupole_coupling_size_MHz": 1.73, "highest_NQR_line_MHz": 0.507}, "O10": {"Vzz_1e21_V_per_m2": 4.59, "asymmetry": 0.32, "isotope": "17O", "quadrupole_coupling_size_MHz": 2.84, "highest_NQR_line_MHz": 0.836}, "O11": {"Vzz_1e21_V_per_m2": -3.18, "asymmetry": 0.32, "isotope": "17O", "quadrupole_coupling_size_MHz": 1.97, "highest_NQR_line_MHz": 0.578}, "O12": {"Vzz_1e21_V_per_m2": -2.95, "asymmetry": 0.36, "isotope": "17O", "quadrupole_coupling_size_MHz": 1.83, "highest_NQR_line_MHz": 0.534}, "O13": {"Vzz_1e21_V_per_m2": 5.07, "asymmetry": 0.37, "isotope": "17O", "quadrupole_coupling_size_MHz": 3.14, "highest_NQR_line_MHz": 0.918}, "O14": {"Vzz_1e21_V_per_m2": 4.23, "asymmetry": 0.41, "isotope": "17O", "quadrupole_coupling_size_MHz": 2.62, "highest_NQR_line_MHz": 0.761}, "O15": {"Vzz_1e21_V_per_m2": -3.06, "asymmetry": 0.46, "isotope": "17O", "quadrupole_coupling_size_MHz": 1.9, "highest_NQR_line_MHz": 0.548}}}, "ground_state": {"method": "r²SCAN+U", "program": "dft", "energy_above_hull_meV_per_atom": 63, "magnetic_order": "antiferromagnetic"}, "notes_on_the_results": {"notes": ["By Löwdin's projections, V1's d orbitals hold 3.19 electrons, and dxy + dx²−y² − (dxz + dyz)/2 − dz² is +0.47, with z along the axis of Vzz; V2's d orbitals hold 3.26 electrons, and dxy + dx²−y² − (dxz + dyz)/2 − dz² is −0.51, with z along the axis of Vzz; V3's d orbitals hold 3.19 electrons, and dxy + dx²−y² − (dxz + dyz)/2 − dz² is −0.06, with z along the axis of Vzz. These counts move charge from anions to cations, so they compare only between sites with like neighbours, and to about 0.03 electron. A positive imbalance makes Vzz more positive, but uneven p orbitals, which aren't counted, often outweigh it.", "Where the asymmetry is near 1, Vzz's sign and axis say little.", "The remaining notes are on the crystal's structure and ground state.", "The crystal's relaxation began in space group P-3m1 with 25 atoms in the primitive cell, and didn't keep that symmetry.", "The lowest calculated mixture of competing phases rests on the fitted energy of V, with which that metal's compounds are usually off by 0.1 eV for each of its atoms, and seldom by over 0.3. Alloys and other metal-rich compounds of V are left out in r²SCAN+U, and one of them might lower the mixture.", "The electrons with a U may settle in several states, and this is the lowest that a search found in this cell."]}, "run_times": {"this_property": ["r²SCAN+U single point with electric field gradients (50 atoms, 64 k-points, spin-polarised): 3.6 min on 16 vCPUs (AMD EPYC).", "r²SCAN+U single point (50 atoms, 64 k-points, spin-polarised): 5.2 min on 16 vCPUs (AMD EPYC).", "Together these used 2.4 vCPU-hours."]}}